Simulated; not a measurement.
{"formula": "ZrNi", "space_group": "Cmcm", "property": "sound speeds, the Debye temperature, and rough estimates of the thermal conductivity", "method": {"name": "Christoffel's equation for sound, starting from the crystal as relaxed in RPBE", "program": "dft", "run_in": "RPBE", "by_quantity": ["Debye temperature, longitudinal speed of sound, transverse speed of sound: RPBE, from the elastic constants"], "in_general": "The elastic constants, from strained cells in the ground state's own method, give the speeds and the Debye temperature. Cahill's model gives the conductivity of a glass, and Slack's formula a rough one for the crystal, with no scattering calculated and the anharmonicity guessed from Poisson's ratio. In our test on 51 measured crystals, with r²SCAN's elastic constants, Slack's was typically off by a factor of 2.6, either way. The ground state's own program gives the stresses. Our own scripts fit the elastic constants to them, and apply the published formulas."}, "structure": {"cell": {"a": 3.323, "b": 10.074, "c": 4.108}, "sites": [["Zr", "4c", 0, 0.139, 0.25], ["Ni", "4c", 0, 0.4169, 0.25]], "relaxed_in": "RPBE", "starting_structure": "a measured one from the Crystallography Open Database"}, "values": {"longitudinal_sound_speed_of_a_polycrystal_in_km/s": 4.95, "shear_sound_speed_of_a_polycrystal_in_km/s": 2.21, "Debye_mean_of_the_sound_speeds_in_km/s": 2.45, "highest_sound_speed_in_any_direction_in_km/s": 5.56, "lowest_sound_speed_in_any_direction_in_km/s": 1.13, "acoustic_impedance_of_a_polycrystal_in_MRayl": 35.8, "Debye_temperature_from_the_elastic_constants_in_K": 282, "least_lattice_thermal_conductivity_at_300_K_by_Cahill's_model_in_W/(m_K)": 0.72, "lattice_thermal_conductivity_at_300_K_by_Slack's_formula_in_W/(m_K)": null}, "notes_on_the_results": {"notes": ["Sound, from the elastic constants by the DFT code's RPBE: in a polycrystal 4.95 km/s lengthwise and 2.21 in shear, from a bulk modulus of 130 GPa, a shear modulus of 35.4 GPa and a density of 7.24 g/cm³. Its acoustic impedance is 35.8 MRayl.", "The three waves' speeds in km/s are 4.85, 2.97 and 1.13 along a; 5.06, 3.25 and 1.13 along b; 5.06, 3.25 and 2.97 along c. Over all directions they range from 1.13 to 5.56.", "Debye temperature: 282 K, from a mean speed of 2.45 km/s, which is over the single crystal's directions and weights the slowest waves most.", "Cahill's model gives 0.72 W/(m K) at 300 K for the conductivity that its lattice would have as a glass, which is roughly the least that it could have.", "In RPBE it is a metal, whose electrons carry and scatter heat, so Slack's estimate is left out."]}, "run_times": {"this_calculation": ["RPBE relaxation in a fixed cell for the elastic constants, 6 runs (4 atoms, 8,712 k-points): from 51 s to 2.0 min (both of those: 5 steps) on 16 vCPUs, summing to 7.3 min."]}}